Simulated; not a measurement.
{"material": "amorphous C₆₅B₃₅ at 2.583 g/cm³", "nominal_atomic_percent": {"B": 35.0, "C": 65.0}, "how_its_cells_were_made": "Learned potentials (NEPs) cooled 6 melts of about 100 atoms (starting temperature 3700 to 3900 K) at 8 to 130 K/ps, at the stated density. Of several coolings of each, the amorphous one of lowest energy was annealed by the learned potential PET-MAD. The amorphous ones were 4 from NEP89. VASP, in r²SCAN+rVV10 without spin, then relaxed each glass's atoms at 0 K. Springs hindered gas molecules from forming while it was hot. The density is an input. So fast a quench leaves far more dangling bonds than a real film has, and the composition may really crystallise or unmix.", "cell": "Number 1 of 4. One cell's values scatter about the glass's.", "atoms_in_the_cell": {"B": 34, "C": 63}, "structure": {"method": "A learned potential's quench, last relaxed in r²SCAN+rVV10 by our DFT code.", "cubic_cell_side_angstrom": 8.974, "positions_angstrom": {"B": [[4.12, 1.26, 2.38], [1.08, 0.7, 0.13], [6.13, 5.14, 5.46], [6.94, 7.97, 1.54], [6.27, 0.17, 4.27], [1.4, 5.0, 1.73], [6.66, 2.76, 2.4], [5.11, 8.73, 6.0], [3.4, 7.78, 7.04], [6.13, 2.59, 6.82], [3.22, 1.57, 0.95], [1.11, 5.35, 7.92], [8.79, 2.88, 8.03], [3.0, 4.32, 3.85], [8.05, 0.43, 2.34], [3.17, 3.12, 0.35], [0.9, 8.16, 6.63], [3.2, 2.54, 5.35], [3.95, 6.1, 5.19], [3.7, 4.78, 7.58], [8.06, 6.13, 8.36], [5.6, 6.27, 8.94], [3.67, 8.43, 4.66], [4.81, 2.14, 1.23], [7.8, 5.3, 1.3], [4.58, 2.87, 3.16], [0.66, 5.92, 5.54], [4.9, 7.49, 2.15], [6.67, 6.43, 3.16], [6.87, 1.37, 0.15], [6.71, 7.61, 6.8], [4.75, 8.95, 3.22], [2.95, 7.06, 8.74], [0.12, 2.19, 2.68]], "C": [[2.6, 4.05, 5.32], [6.23, 5.09, 0.92], [7.71, 4.68, 4.69], [7.6, 7.2, 5.54], [6.61, 6.32, 7.68], [7.96, 1.85, 7.03], [2.41, 1.22, 7.36], [5.75, 5.21, 2.41], [6.23, 5.1, 6.98], [2.02, 7.14, 7.14], [4.28, 7.46, 5.81], [8.91, 4.52, 8.43], [6.62, 1.33, 7.58], [0.56, 2.18, 0.22], [2.39, 8.11, 3.87], [7.64, 1.8, 3.15], [1.34, 0.66, 6.6], [6.08, 2.55, 5.21], [2.87, 4.24, 1.39], [3.52, 5.81, 3.68], [7.86, 6.68, 1.98], [5.95, 8.93, 7.34], [6.19, 8.08, 3.12], [2.65, 0.65, 8.76], [1.62, 2.2, 4.69], [3.38, 3.31, 7.87], [0.15, 7.09, 2.54], [1.44, 6.74, 8.62], [8.9, 8.64, 0.15], [2.98, 3.44, 2.68], [1.81, 5.82, 6.55], [6.16, 3.86, 0.15], [4.01, 5.81, 8.79], [3.1, 5.14, 6.14], [0.08, 7.31, 8.76], [8.95, 7.3, 5.73], [6.39, 3.9, 4.58], [3.1, 2.37, 6.92], [7.71, 0.24, 0.83], [5.88, 3.88, 3.13], [2.32, 6.74, 3.47], [0.11, 4.58, 5.01], [2.65, 1.98, 2.46], [6.28, 2.59, 0.89], [4.33, 6.01, 2.38], [8.29, 1.53, 5.71], [1.48, 1.53, 3.26], [3.62, 8.46, 8.43], [0.26, 2.94, 1.32], [7.19, 1.47, 4.64], [4.64, 2.16, 4.66], [1.39, 0.02, 3.37], [1.24, 3.68, 4.97], [0.23, 8.46, 2.85], [6.06, 3.89, 7.68], [4.75, 0.64, 4.72], [0.76, 1.45, 5.59], [7.07, 6.09, 4.68], [5.09, 8.53, 8.61], [1.28, 6.24, 2.66], [3.7, 5.38, 1.19], [5.54, 7.82, 0.76], [0.07, 4.39, 1.07]]}}, "density": {"method": "It's an input.", "g_per_cm3": 2.58}, "pressure": {"method": "The static pressure at that density, in r²SCAN+rVV10 by our DFT code.", "known_error": "It was within 1.5 GPa of VASP's in 19 films. It depends on the quench, and isn't a prediction of a deposited film's stress.", "gpa": 4.1}, "thermal_conductivity": {"method": "Calculated by the harmonic theory of Allen and Feldman, in r²SCAN+rVV10 without spin, by our plane-wave PAW DFT code. That relaxed the cell's atoms again at its volume, to 0.003 eV/Å, and found its force constants by perturbation theory, at 500 eV and the k-point (¼, ¼, ¼). They were interpolated to 4×4×4 wavevectors. The long-ranged forces of the Born charges are left out in this cell, where the filled and empty levels at that k-point, which may be a defect's, lie within 0.5 eV, and the levels there are smeared by 0.05 eV. A mode's diffusivity sums its couplings to the others by the heat flux, and we gave that sum's delta function a Gaussian's standard deviation of 2.6 meV, which is four spacings of the lower half of the modes. The modes have Bose–Einstein statistics, and the structure is frozen at every temperature. Anharmonicity, the long free paths of sound waves, any electrons' heat and a film's interfaces are left out.", "known_error": "It failed its check, and can read far too low. For 17 films of silicon nitride, silicon and carbon at room temperature, it gave a median 0.7 of the measured value, and 0.4 to 1.0 for eight in ten. It told them apart no better than one constant does. Hydrogenated silicon came out at a third of the measured value, and a bulk diamond-like carbon at under a tenth. Three carbon films read 0.8 to 1.5 at room temperature, and 0.4 to 0.9 at 100 K.", "cautions": ["Some of these results are doubtful; see the notes after them."], "at_300_k_w_per_m_k": 1.91, "along_x_y_and_z_at_300_k_w_per_m_k": [1.66, 2.22, 1.87], "by_temperature_w_per_m_k": {"100 K": 0.451, "150 K": 0.852, "200 K": 1.25, "250 K": 1.61, "300 K": 1.91, "400 K": 2.35, "500 K": 2.63, "600 K": 2.82}, "notes_on_the_results": {"cautions": ["In this cell, halving or doubling the Gaussian changes the value at 100 K by 26%."]}}, "notes_on_the_results": {"remarks": ["2 of the 6 melts ended with crystallites or stacked layers, and are left out."]}, "run_times": ["r²SCAN+rVV10 relaxation, perturbation theory and Allen–Feldman sums in our DFT code (97 atoms): 214 s on 16 vCPUs (AMD EPYC)."]}